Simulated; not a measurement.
{"material": "amorphous SiO₂/largely crystalline HfO₂ with an oxide layer of 50% Al and 50% Ba", "family": "dipole layers between amorphous silica and largely crystalline hafnia", "design": {"dopant": "Ba", "codopant": "Al", "share": 50}, "added_cations_1e14_per_cm2": {"Al": 3.63, "Ba": 3.63}, "method": "Learned potentials made this structure. NEP89 quenched the two films, and PET-MAD relaxed them, and then, with every mass set to 25 u, melted the middle of the stack at 5000 K, held it at 3200 K for 4.5 ps, cooled it to 1400 K in 9 ps and then to 100 K, and relaxed it. r²SCAN at 500 eV (PAW, Γ point, dipole correction) then relaxed it for up to 12 steps, towards 0.12 eV/Å. Atoms tagged 0 stayed where the potentials put them, and those tagged 2 moved as one body. The undoped stacks' and crystalline oxides' values were calculated beforehand in the DFT code, with the same PAW files. A threshold shift is the vacuum step of a blank, which is the same stack with a layer of HfO₂, less this stack's.", "check_against_measurements": "This method missed its check: for six elements, differences between mean shifts were 0.32 V off, where 0.25 was allowed and predicting no change gives 0.44. That supports a large change's direction, and not its size. The other quantities are unchecked. Measured with Al alone, in other stacks: +40 mV for each 10¹⁴/cm² (Suarez-Segovia et al., IEEE Electron Device Letters), and +0.12 V for 0.56 nm of its oxide (Zheng et al., IEEE Transactions on Electron Devices, 2022). No measured shift was compared for Ba.", "limits": "There is no silicon channel, gate metal or fixed charge, and the layer was put at the interface by hand. The potentials have no explicit long-range electrostatics. PET-MAD's energies favour large dipoles more than r²SCAN's do, so it probably exaggerates differences between layers. The slab's free faces can set its gap. The melt's height is fixed by an assumed volume for each oxide, which the added thickness mostly repeats.", "note": "This is one small glass. Its step scatters from glass to glass by 0.6 to 1.2 V, depending on the layer, so only the mean of many is a prediction. A state's shares are as the DFT code divides it among the atoms, and another division would give other shares.", "zero_of_the_shifts": "The blank only adds HfO₂ to HfO₂, which should shift nothing, yet its vacuum step lies 0.26 ± 0.05 V from that of the stack with no layer, for an unknown cause. So the zero of these shifts is unsure by about that much, and those from the blank were mostly more negative than the measured ones.", "threshold_shift_of_all_cells_V": {"mean": -0.695, "standard_error": 0.081, "cells": 128, "mean_from_the_stack_with_no_layer": -0.43}, "r2SCAN": {"vacuum_step_hafnia_less_silica_eV": -1.612, "slab_gap_eV": 4.024, "highest_filled_state_shares": {"O": 0.94, "Si": 0.04, "Hf": 0.0, "Ba": 0.01, "Al": 0.0}, "lowest_empty_state_shares": {"O": 0.4, "Si": 0.0, "Hf": 0.6, "Ba": 0.0, "Al": 0.0}, "threshold_shift_V": -0.213, "largest_force_left_eV_per_angstrom": 0.102, "dopants": {"Al": {"effective_coordination_number": 3.71, "oxygen_bond_angstrom": 1.75, "share_of_its_oxygens_on_Si": 0.36, "share_of_its_oxygens_on_Hf": 0.36}, "Ba": {"effective_coordination_number": 5.67, "oxygen_bond_angstrom": 2.71, "share_of_its_oxygens_on_Si": 0.6, "share_of_its_oxygens_on_Hf": 0.4}}, "Si_O_Si_bridges": 43, "oxygens_on_one_Si": 10, "O_O_bonds": 0}, "structure_from_the_learned_potentials": {"cell_angstrom": [10.5, 10.5, 29.0], "elements": "O Si O O O O O O Si Si O O O Si O O O Si O O Si O O O Si Si O Si Si Si Si O O O O O O Si Si O Si O Si O O O O O Si Si O O O Si O O O Si O O Si O Si O O Si Si O O O O O Hf O O O Hf O O O O O O O O O Hf O Hf O O O O O O O Hf O O O O O Hf O Hf O O O Hf O Hf Hf Hf O O O Hf O Hf Hf O O O Hf Hf O Hf O Hf O O Hf O O O Hf O Hf Hf Hf O Hf O O Ba Ba O Al O O O Al O O O Al O O O Ba Ba Al", "tags": "110000110001111101010001101100011000100010010101110001001001010101101000212111222211222212122122111221111212222212121111211221222122111112122111111111111111111111", "positions_angstrom": [[7.864, 3.752, 14.45], [0.774, 1.177, 9.444], [7.84, 9.416, 5.771], [8.157, 5.403, 7.56], [1.144, 0.239, 6.018], [3.814, 4.537, 5.758], [6.247, 8.826, 10.53], [6.772, 0.836, 9.795], [5.002, 1.686, 6.293], [2.759, 5.348, 6.721], [5.724, 2.92, 5.547], [5.554, 2.003, 13.001], [4.31, 10.437, 9.906], [3.195, 0.31, 11.073], [7.26, 5.261, 11.648], [5.608, 7.029, 12.428], [7.448, 3.324, 9.068], [8.839, 5.122, 11.381], [1.737, 1.59, 8.14], [3.384, 1.92, 11.537], [8.158, 5.497, 5.932], [0.932, 2.723, 5.82], [3.029, 6.828, 6.139], [9.236, 5.141, 9.827], [9.615, 8.007, 11.852], [9.995, 9.21, 8.823], [9.82, 8.529, 10.304], [0.202, 2.969, 12.081], [6.322, 9.556, 6.337], [4.019, 7.942, 6.755], [8.679, 4.283, 8.61], [5.202, 5.758, 10.128], [9.702, 6.34, 12.017], [1.177, 5.092, 6.62], [6.14, 9.698, 7.955], [0.122, 8.522, 5.775], [10.338, 1.989, 13.374], [4.744, 5.787, 8.617], [5.435, 4.437, 6.002], [9.903, 0.354, 8.873], [5.69, 5.576, 11.645], [5.652, 0.36, 5.676], [0.051, 3.935, 6.397], [4.768, 4.399, 12.361], [9.838, 3.474, 7.792], [5.37, 2.948, 10.358], [8.956, 8.503, 7.811], [1.737, 0.211, 10.33], [4.063, 0.641, 16.294], [6.253, 2.256, 9.204], [4.578, 7.365, 8.191], [5.369, 8.294, 5.923], [9.338, 4.465, 5.444], [6.468, 8.446, 12.092], [8.583, 6.984, 5.532], [2.973, 9.179, 6.664], [0.311, 2.285, 10.557], [1.333, 9.26, 6.621], [5.412, 1.902, 7.838], [1.365, 3.981, 12.446], [9.041, 8.372, 6.189], [6.0, 9.486, 13.215], [1.845, 1.586, 6.52], [8.057, 8.235, 12.279], [5.596, 4.886, 7.564], [4.744, 2.759, 11.84], [5.834, 10.024, 9.52], [3.397, 1.702, 6.11], [0.205, 8.476, 12.903], [3.217, 5.222, 8.303], [0.969, 8.95, 8.178], [6.674, 5.241, 5.303], [6.537, 7.704, 23.271], [9.249, 3.733, 12.02], [10.493, 5.966, 23.644], [1.411, 2.544, 19.779], [8.172, 9.477, 18.526], [9.37, 2.501, 19.93], [2.435, 9.462, 23.691], [5.24, 9.454, 23.64], [2.753, 4.207, 21.867], [0.034, 4.218, 21.681], [4.131, 9.471, 19.974], [9.481, 0.584, 18.154], [2.435, 5.956, 23.685], [8.009, 0.708, 21.88], [6.535, 0.705, 23.267], [7.681, 9.458, 23.697], [0.272, 4.258, 19.595], [0.04, 0.709, 21.684], [7.024, 0.678, 18.014], [10.485, 2.469, 23.635], [2.759, 0.707, 21.876], [1.383, 9.381, 19.803], [5.29, 7.699, 21.682], [8.012, 7.712, 21.886], [2.816, 9.384, 18.331], [3.543, 5.987, 16.032], [6.879, 7.913, 17.943], [5.283, 4.204, 21.674], [2.429, 2.461, 23.686], [6.695, 9.48, 19.93], [5.613, 0.723, 19.594], [9.406, 9.418, 20.095], [2.845, 2.468, 18.289], [0.042, 7.723, 21.691], [4.129, 4.161, 18.059], [8.006, 4.213, 21.874], [3.873, 5.956, 22.158], [7.676, 2.458, 23.686], [9.124, 5.962, 22.17], [1.286, 4.21, 23.264], [3.046, 6.067, 17.956], [5.288, 0.7, 21.679], [1.797, 0.692, 18.116], [5.238, 5.95, 23.636], [5.53, 7.722, 19.577], [1.47, 5.84, 19.505], [0.317, 7.61, 19.524], [8.068, 6.087, 18.132], [5.234, 2.457, 23.633], [9.383, 7.737, 18.088], [4.356, 0.664, 17.949], [1.291, 7.712, 23.274], [1.286, 0.711, 23.269], [4.186, 6.001, 19.919], [3.875, 9.457, 22.163], [7.681, 5.955, 23.695], [9.119, 2.462, 22.161], [6.925, 4.029, 17.862], [10.491, 9.47, 23.655], [3.87, 2.458, 22.156], [4.146, 2.391, 19.957], [4.245, 7.778, 18.007], [6.684, 5.958, 19.597], [8.19, 2.366, 18.262], [6.706, 2.446, 19.79], [6.531, 4.206, 23.262], [0.354, 0.689, 19.59], [9.128, 9.462, 22.175], [2.76, 7.71, 21.879], [5.559, 4.183, 19.512], [1.711, 7.717, 17.906], [9.407, 5.959, 20.008], [1.608, 6.046, 13.617], [5.308, 3.856, 15.539], [3.185, 9.772, 16.192], [8.888, 2.256, 14.477], [9.515, 2.501, 16.192], [3.321, 2.076, 16.172], [1.485, 3.924, 17.578], [6.262, 0.621, 13.854], [5.367, 0.515, 15.396], [3.186, 9.932, 12.386], [9.473, 4.404, 17.97], [0.026, 3.882, 16.592], [7.63, 6.112, 16.087], [7.881, 0.898, 14.299], [10.32, 5.093, 15.336], [1.365, 10.422, 13.966], [5.369, 7.993, 15.596], [8.607, 5.116, 15.108]]}, "structure_after_r2SCAN": {"cell_angstrom": [10.5, 10.5, 29.0], "elements": "O Si O O O O O O Si Si O O O Si O O O Si O O Si O O O Si Si O Si Si Si Si O O O O O O Si Si O Si O Si O O O O O Si Si O O O Si O O O Si O O Si O Si O O Si Si O O O O O Hf O O O Hf O O O O O O O O O Hf O Hf O O O O O O O Hf O O O O O Hf O Hf O O O Hf O Hf Hf Hf O O O Hf O Hf Hf O O O Hf Hf O Hf O Hf O O Hf O O O Hf O Hf Hf Hf O Hf O O Ba Ba O Al O O O Al O O O Al O O O Ba Ba Al", "tags": "110000110001111101010001101100011000100010010101110001001001010101101000212111222211222212122122111221111212222212121111211221222122111112122111111111111111111111", "positions_angstrom": [[8.029, 3.766, 14.162], [0.797, 1.156, 9.414], [7.84, 9.416, 5.771], [8.157, 5.403, 7.56], [1.144, 0.239, 6.018], [3.814, 4.537, 5.758], [6.357, 8.752, 10.373], [6.715, 0.861, 9.832], [5.002, 1.686, 6.293], [2.759, 5.348, 6.721], [5.724, 2.92, 5.547], [5.742, 2.082, 12.753], [4.31, 10.35, 9.959], [3.177, 0.248, 11.105], [7.292, 5.167, 11.624], [5.702, 7.036, 12.363], [7.448, 3.324, 9.068], [8.88, 5.09, 11.347], [1.737, 1.59, 8.14], [3.411, 1.859, 11.565], [8.158, 5.497, 5.932], [0.932, 2.723, 5.82], [3.029, 6.828, 6.139], [9.248, 5.178, 9.797], [9.651, 7.988, 11.834], [9.995, 9.21, 8.823], [9.836, 8.492, 10.285], [0.421, 3.066, 11.892], [6.322, 9.556, 6.337], [4.019, 7.942, 6.755], [8.679, 4.283, 8.61], [5.249, 5.791, 10.106], [9.664, 6.316, 12.059], [1.177, 5.092, 6.62], [6.14, 9.698, 7.955], [0.122, 8.522, 5.775], [10.664, 2.079, 13.186], [4.744, 5.787, 8.617], [5.435, 4.437, 6.002], [9.903, 0.354, 8.873], [5.744, 5.567, 11.6], [5.652, 0.36, 5.676], [0.051, 3.935, 6.397], [4.774, 4.419, 12.292], [9.838, 3.474, 7.792], [5.247, 3.019, 10.212], [8.956, 8.503, 7.811], [1.732, 0.195, 10.329], [4.306, 0.686, 15.818], [6.236, 2.274, 9.184], [4.578, 7.365, 8.191], [5.369, 8.294, 5.923], [9.338, 4.465, 5.444], [6.546, 8.45, 11.938], [8.583, 6.984, 5.532], [2.973, 9.179, 6.664], [0.397, 2.361, 10.405], [1.333, 9.26, 6.621], [5.412, 1.902, 7.838], [1.538, 4.152, 12.109], [9.041, 8.372, 6.189], [6.043, 9.592, 12.924], [1.845, 1.586, 6.52], [8.103, 8.242, 12.261], [5.596, 4.886, 7.564], [4.739, 2.777, 11.722], [5.83, 10.019, 9.506], [3.397, 1.702, 6.11], [0.267, 8.447, 12.848], [3.217, 5.222, 8.303], [0.969, 8.95, 8.178], [6.674, 5.241, 5.303], [6.776, 7.725, 22.724], [9.388, 3.711, 11.925], [10.732, 5.986, 23.097], [1.642, 2.567, 19.246], [8.393, 9.495, 17.986], [9.609, 2.517, 19.362], [2.674, 9.483, 23.144], [5.479, 9.474, 23.093], [2.992, 4.227, 21.32], [0.273, 4.238, 21.134], [4.37, 9.496, 19.445], [9.724, 0.564, 17.59], [2.674, 5.977, 23.138], [8.248, 0.728, 21.333], [6.774, 0.726, 22.72], [7.92, 9.479, 23.15], [0.498, 4.288, 19.053], [0.279, 0.73, 21.137], [7.258, 0.711, 17.494], [10.724, 2.49, 23.088], [2.998, 0.728, 21.329], [1.615, 9.408, 19.282], [5.529, 7.72, 21.135], [8.251, 7.732, 21.339], [3.051, 9.405, 17.83], [3.713, 6.029, 15.532], [7.094, 7.936, 17.426], [5.522, 4.224, 21.127], [2.668, 2.482, 23.139], [6.932, 9.508, 19.4], [5.861, 0.762, 19.07], [9.639, 9.436, 19.547], [3.068, 2.494, 17.771], [0.281, 7.744, 21.144], [4.348, 4.185, 17.536], [8.245, 4.234, 21.327], [4.112, 5.977, 21.61], [7.915, 2.479, 23.139], [9.363, 5.982, 21.623], [1.525, 4.231, 22.717], [3.252, 6.084, 17.461], [5.528, 0.721, 21.132], [2.008, 0.705, 17.573], [5.477, 5.97, 23.089], [5.766, 7.746, 19.047], [1.694, 5.874, 18.97], [0.532, 7.647, 18.976], [8.29, 6.111, 17.593], [5.473, 2.478, 23.086], [9.612, 7.768, 17.534], [4.559, 0.729, 17.47], [1.53, 7.732, 22.727], [1.525, 0.731, 22.722], [4.413, 6.016, 19.392], [4.114, 9.478, 21.616], [7.92, 5.975, 23.148], [9.358, 2.483, 21.614], [7.165, 4.069, 17.343], [10.73, 9.49, 23.108], [4.109, 2.478, 21.609], [4.38, 2.423, 19.432], [4.452, 7.787, 17.506], [6.909, 5.985, 19.068], [8.429, 2.386, 17.699], [6.94, 2.479, 19.264], [6.77, 4.227, 22.715], [0.576, 0.708, 19.039], [9.367, 9.483, 21.628], [2.999, 7.73, 21.332], [5.799, 4.207, 18.978], [1.922, 7.762, 17.37], [9.637, 5.996, 19.475], [1.897, 6.224, 13.295], [5.496, 3.894, 15.066], [3.47, 9.793, 15.714], [9.088, 2.319, 14.082], [9.712, 2.515, 15.798], [3.5, 2.078, 15.659], [1.706, 3.952, 17.052], [6.512, 0.692, 13.514], [5.693, 0.638, 15.068], [3.119, 9.859, 12.404], [9.714, 4.488, 17.44], [0.24, 3.923, 16.077], [7.863, 6.207, 15.56], [8.174, 0.904, 13.815], [10.523, 5.108, 14.822], [1.308, 10.406, 14.041], [5.568, 7.992, 15.153], [8.82, 5.211, 14.564]]}, "run_times": ["melt and quench of 2 cells with the learned potential PET-MAD, 64 runs (162 atoms): 2,515 to 5,271 s each on 4 vCPUs (AMD EPYC, Intel Xeon).", "r²SCAN relaxation, 128 runs (162 atoms): 84 to 915 s each on 16 vCPUs (AMD EPYC, Intel Xeon).", "HSE06 single point, 4 runs (162 atoms): 379 to 1,149 s each on 16 vCPUs (AMD EPYC, Intel Xeon)."]}